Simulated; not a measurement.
{"formula": "La5Pt2Sn", "space_group": "I4/mcm", "property": "electric field gradients and quadrupole couplings", "method": {"name": "r²SCAN", "program": "dft", "known_error": "These runs use the DFT code's usual PAW data, as the ground state did."}, "notes": ["The gradients are for atoms at rest. Vzz is the tensor's principal value of largest size. A coupling is the size of eQVzz/h, for the isotope's tabulated quadrupole moment Q (Stone, IAEA, INDC(NDS)-0833, 2021). A site's number counts its element's sites in the structure's order.", "Spin–orbit coupling is left out, which can move the gradients at and beside Pt and Sn. In our tests it moved some heavy elements' by next to nothing, and Bi's in Bi₂Se₃ by over half.", "We haven't compared a gradient at Pt with measurement, so the known error doesn't cover it.", "The gradients are those of the magnetic state, whose order, uneven filling of the orbitals or slight distortion can give a site a gradient or an asymmetry that the structure's symmetry forbids. Where it makes a site's atoms differ, the largest is given. An NQR line leaves out the hyperfine field of that order, which would split it."], "caution": "Some of these results are doubtful; see the notes after them.", "values": {"sites": {"La1": {"Vzz_1e21_V_per_m2": null}, "La2": {"Vzz_1e21_V_per_m2": 5.22, "asymmetry": 0.74, "isotope": "139La", "quadrupole_coupling_size_MHz": 26.0, "highest_NQR_line_MHz": 5.25}, "Pt": {"Vzz_1e21_V_per_m2": -8.28, "asymmetry": 0.67, "Vzz_axis": "at right angles to c (towards a neighbouring Pt)"}, "Sn": {"Vzz_1e21_V_per_m2": -3.7, "asymmetry": 0.0}}}, "structure": {"cell": {"a": 8.261, "c": 14.054}, "sites": [["La", "4c", 0, 0, 0], ["La", "16l", 0.1587, 0.6587, 0.1371], ["Pt", "8h", 0.362, 0.862, 0], ["Sn", "4a", 0, 0, 0.25]], "relaxed_in": "r²SCAN", "starting_structure": "a calculated one from the Alexandria database"}, "ground_state": {"method": "r²SCAN", "program": "dft", "energy_above_hull_meV_per_atom": 10, "magnetic_order": "ferromagnetic"}, "notes_on_the_results": {"notes": ["In 10²¹ V/m², Vzz comes out as −0.07 (asymmetry 0.00) at La1. That isn't given as a value, since it changes much with the k-points.", "By Löwdin's projections in the DFT code, Pt's d orbitals hold 8.92 electrons, and dxy + dx²−y² − (dxz + dyz)/2 − dz² is +0.02, with z along the axis of Vzz. These counts move charge from anions to cations, so they compare only between sites with like neighbours, and to about 0.03 electron. A positive imbalance makes Vzz more positive, but uneven p orbitals, which aren't counted, often outweigh it.", "The gradient at Pt is what is left of large parts that cancel.", "At La2 and Sn, a coarser mesh of k-points may change the gradient by up to a quarter, or by 0.04 × 10²¹ V/m² where it is small.", "The remaining notes are on the crystal's structure and ground state.", "DFT often gives a metal weak moments that the real one lacks, so this one's may not be real."]}, "run_times": {"this_property": ["r²SCAN single point with electric field gradients (16 atoms, 432 k-points, spin-polarised): 1.9 min on 16 vCPUs (Intel Xeon).", "r²SCAN single point with electric field gradients on a coarser k-mesh as a check (16 atoms, 200 k-points, spin-polarised): 7.9 min on 4 vCPUs (Intel Xeon).", "r²SCAN single point (16 atoms, 200 k-points, spin-polarised): 70 s on 16 vCPUs (AMD EPYC).", "Together these used 80 vCPU-minutes."]}}